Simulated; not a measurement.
{"material": "monolayer ZrS₃ on TiTe₂", "family": "contacts to monolayer semiconductors", "design": {"channel": "ZrS3", "contact": "TiTe2", "face": null}, "system": "monolayer ZrS₃ on TiTe₂", "channel": "ZrS₃", "contact": "TiTe₂", "contact_structure": "1T", "contact_face": "(0001)", "method": "One unstrained sheet on a slab of the contact, relaxed in r²SCAN+rVV10 by our DFT code, with 0.1 eV of Gaussian smearing, from a structure that the learned potential PET-MAD had chosen and relaxed. The free sheet's HSE06 band edges, with spin–orbit shifts from r²SCAN in VASP, are placed by the electrostatic potential at the sheet's innermost atoms. The values are the cells' weighted mean.", "check_against_measurements": {"summary": "Against published spectra of 18 monolayers on clean conductors (such as those of Bruix et al.), hole barriers were 0.20 eV off (root mean square, and 0.64 at worst), and the change from one channel to another 0.13 eV off, while three monolayer transistors' electron barriers (Xing et al. and Liu et al.) were 0.16 to 0.63 eV under the calculated ones. The change from one contact to another is much less sure: in those spectra it was 0.23 eV off, no better than predicting no change (0.20), and in devices, mostly of thicker flakes that were calculated as one sheet, it was 0.34 eV off against 0.42, a gain that rests on one laboratory's series, with only 5 of 14 large calculated changes measured at half their size or more. One more measured contact gave no result, as its relaxation didn't settle. A later comparison, with one spectrum each of MoSSe, WSSe, PtTe₂, phosphorene, arsenene and PbI₂ (such as that of Sakano et al.), was worse: their hole barriers were 0.38 eV off (0.73 for phosphorene), and a change of channel 0.41 eV, against 0.73 for predicting none. Beyond those, only the dichalcogenides of Mo and W, PtSe₂, InSe and GaSe were compared. The other properties, the metallic compounds and most of the other contacts weren't.", "properties": {"electron barrier": {"bar": "missed, with an error of 0.23 eV in a change of contact in spectra, against 0.20 for predicting no change, though it met the bar in devices and, over all the spectra, for a change of channel", "least_change_taken_as_resolved": "0.45 eV"}, "hole barrier": {"bar": "missed, with an error of 0.23 eV in a change of contact in spectra, against 0.20 for predicting no change, though it met the bar in devices and, over all the spectra, for a change of channel", "least_change_taken_as_resolved": "0.45 eV"}}, "failed": {"a barrier's change between two contacts, against spectra": "an error in a change of 0.23 eV, against a bar of 0.40 and 0.20 for predicting no change, though it beat that against devices"}}, "limits": "This is an ideal, clean and static contact to an undoped sheet, unlike a metal that is evaporated straight onto one. The free sheet's edges are moved rigidly, which leaves out the contact's screening of the gap and the mixing of their states. Barriers read from transistors can be far lower. Only pure Fe, Co and Ni have spin, and no charge density wave is looked for. The sheet can shift one thin slab's work function by up to about 0.3 eV.", "definitions": "The electron barrier is the sheet's conduction edge less the Fermi level, and the hole barrier the Fermi level less its valence edge. The spacing is between the two facing planes of atoms. The work of separation parts the two without letting either relax.", "free_sheet": {"structure": "ZrSe₃ type", "lattice_A": [3.635, 5.155], "ionisation_energy_eV": 6.634, "electron_affinity_eV": 4.61}, "values": {"electron_barrier_eV": 0.312, "hole_barrier_eV": 1.712, "work_function_of_slab_underside_eV": 4.909, "vacuum_level_change_on_adding_sheet_eV": 0.01, "rigid_work_of_separation_J_per_m2": 0.272, "spacing_between_outer_planes_A": 3.538}, "cells": [{"contact_thickness": "2 layers", "contact_strains": [-0.0169, -0.0395], "area_A2": 93.68, "weight": 1, "values": {"electron_barrier_eV": 0.312, "hole_barrier_eV": 1.712, "work_function_of_slab_underside_eV": 4.909, "vacuum_level_change_on_adding_sheet_eV": 0.01, "rigid_work_of_separation_J_per_m2": 0.272, "spacing_between_outer_planes_A": 3.538}, "largest_force_eV_per_A": 0.022, "structure_from_learned_potential": {"cell_A": [[3.635, 0.0, 0.0], [0.0, 25.774, 0.0], [0.0, 0.0, 34.034]], "symbols": ["Zr", "Zr", "S", "S", "S", "S", "S", "S", "Zr", "Zr", "S", "S", "S", "S", "S", "S", "Zr", "Zr", "S", "S", "S", "S", "S", "S", "Zr", "Zr", "S", "S", "S", "S", "S", "S", "Zr", "Zr", "S", "S", "S", "S", "S", "S", "Te", "Te", "Te", "Te", "Te", "Te", "Te", "Te", "Ti", "Ti", "Ti", "Ti", "Ti", "Ti", "Ti", "Ti", "Te", "Te", "Te", "Te", "Te", "Te", "Te", "Te", "Te", "Te", "Te", "Te", "Te", "Te", "Te", "Te", "Ti", "Ti", "Ti", "Ti", "Ti", "Ti", "Ti", "Ti", "Te", "Te", "Te", "Te", "Te", "Te", "Te", "Te"], "positions_A": [[3.615, 25.278, 25.418], [5.43, 27.877, 22.664], [3.615, 26.847, 21.085], [5.43, 26.303, 26.994], [3.61, 28.916, 21.081], [5.431, 29.4, 27.031], [3.615, 27.863, 24.522], [5.432, 30.443, 23.59], [3.614, 30.437, 25.46], [5.429, 33.02, 22.679], [3.614, 31.969, 21.118], [5.43, 31.465, 27.034], [3.608, 34.038, 21.08], [5.431, 34.561, 27.02], [3.614, 33.018, 24.537], [5.431, 35.594, 23.574], [3.614, 35.594, 25.449], [5.428, 38.17, 22.67], [3.614, 37.152, 21.065], [5.429, 36.625, 27.021], [3.605, 39.222, 21.115], [5.43, 39.714, 27.026], [3.613, 38.169, 24.529], [5.431, 40.746, 23.583], [3.613, 40.748, 25.454], [5.428, 43.317, 22.667], [3.616, 42.289, 21.067], [5.429, 41.779, 27.027], [3.604, 44.357, 21.105], [5.431, 44.88, 26.999], [3.613, 43.323, 24.525], [5.432, 45.903, 23.552], [3.614, 45.91, 25.424], [5.43, 48.482, 22.622], [3.617, 47.446, 21.033], [5.43, 46.944, 26.995], [3.609, 49.515, 21.036], [5.432, 50.013, 26.987], [3.615, 48.48, 24.482], [5.432, 51.06, 23.544], [1.827, 22.62, 17.486], [0.013, 19.406, 17.474], [1.828, 16.167, 17.483], [0.012, 12.956, 17.447], [1.827, 9.738, 17.488], [0.01, 6.509, 17.454], [1.826, 3.285, 17.485], [0.01, 0.058, 17.466], [3.646, 21.537, 15.72], [1.831, 18.307, 15.728], [3.647, 15.095, 15.707], [1.83, 11.859, 15.702], [3.646, 8.65, 15.718], [1.829, 5.412, 15.709], [3.645, 2.196, 15.721], [1.829, 24.744, 15.712], [1.828, 20.448, 13.962], [0.012, 17.236, 13.955], [1.828, 14.008, 13.946], [0.011, 10.777, 13.941], [1.827, 7.56, 13.956], [0.01, 4.33, 13.947], [1.827, 1.114, 13.956], [0.01, 23.665, 13.947], [1.817, 22.552, 10.524], [0.0, 19.33, 10.524], [1.817, 16.109, 10.524], [0.0, 12.887, 10.524], [1.817, 9.665, 10.524], [0.0, 6.444, 10.524], [1.817, 3.222, 10.524], [0.0, 0.0, 10.524], [3.635, 21.478, 8.764], [1.817, 18.257, 8.764], [3.635, 15.035, 8.764], [1.817, 11.813, 8.764], [3.635, 8.591, 8.764], [1.817, 5.37, 8.764], [3.635, 2.148, 8.764], [1.817, 24.7, 8.764], [1.817, 20.404, 7.0], [0.0, 17.183, 7.0], [1.817, 13.961, 7.0], [0.0, 10.739, 7.0], [1.817, 7.517, 7.0], [0.0, 4.296, 7.0], [1.817, 1.074, 7.0], [0.0, 23.626, 7.0]]}, "structure_after_dft": {"cell_A": [[3.635, 0.0, 0.0], [0.0, 25.774, 0.0], [0.0, 0.0, 34.034]], "symbols": ["Zr", "Zr", "S", "S", "S", "S", "S", "S", "Zr", "Zr", "S", "S", "S", "S", "S", "S", "Zr", "Zr", "S", "S", "S", "S", "S", "S", "Zr", "Zr", "S", "S", "S", "S", "S", "S", "Zr", "Zr", "S", "S", "S", "S", "S", "S", "Te", "Te", "Te", "Te", "Te", "Te", "Te", "Te", "Ti", "Ti", "Ti", "Ti", "Ti", "Ti", "Ti", "Ti", "Te", "Te", "Te", "Te", "Te", "Te", "Te", "Te", "Te", "Te", "Te", "Te", "Te", "Te", "Te", "Te", "Ti", "Ti", "Ti", "Ti", "Ti", "Ti", "Ti", "Ti", "Te", "Te", "Te", "Te", "Te", "Te", "Te", "Te"], "positions_A": [[3.612, 25.28, 25.3], [5.43, 27.881, 22.567], [3.611, 26.842, 21.012], [5.43, 26.309, 26.874], [3.614, 28.913, 20.985], [5.428, 29.396, 26.915], [3.612, 27.866, 24.435], [5.428, 30.446, 23.483], [3.611, 30.439, 25.351], [5.427, 33.026, 22.594], [3.608, 31.967, 21.062], [5.429, 31.467, 26.924], [3.611, 34.036, 20.992], [5.428, 34.56, 26.922], [3.61, 33.022, 24.464], [5.428, 35.597, 23.48], [3.611, 35.596, 25.354], [5.428, 38.168, 22.591], [3.611, 37.153, 20.994], [5.428, 36.631, 26.922], [3.611, 39.223, 21.052], [5.429, 39.721, 26.925], [3.611, 38.171, 24.462], [5.429, 40.746, 23.484], [3.612, 40.752, 25.352], [5.429, 43.313, 22.575], [3.613, 42.284, 20.99], [5.429, 41.793, 26.918], [3.611, 44.355, 21.026], [5.43, 44.884, 26.881], [3.612, 43.326, 24.442], [5.43, 45.905, 23.438], [3.612, 45.912, 25.307], [5.431, 48.482, 22.518], [3.613, 47.442, 20.944], [5.43, 46.955, 26.873], [3.614, 49.514, 20.937], [5.43, 50.012, 26.866], [3.613, 48.483, 24.388], [5.43, 51.061, 23.43], [1.818, 22.624, 17.467], [0.002, 19.41, 17.451], [1.819, 16.181, 17.475], [0.002, 12.953, 17.447], [1.819, 9.738, 17.476], [0.003, 6.518, 17.452], [1.819, 3.286, 17.476], [0.002, 0.061, 17.45], [3.635, 21.545, 15.704], [1.818, 18.319, 15.707], [3.635, 15.099, 15.714], [1.819, 11.869, 15.702], [3.636, 8.659, 15.711], [1.818, 5.424, 15.712], [3.635, 2.207, 15.713], [1.818, 24.758, 15.7], [1.819, 20.448, 13.969], [0.002, 17.226, 13.972], [1.819, 14.007, 13.975], [0.002, 10.78, 13.966], [1.82, 7.56, 13.977], [0.002, 4.337, 13.974], [1.819, 1.12, 13.972], [0.002, 23.668, 13.962], [1.817, 22.552, 10.663], [0.0, 19.33, 10.663], [1.817, 16.109, 10.663], [0.0, 12.887, 10.663], [1.817, 9.665, 10.663], [0.0, 6.444, 10.663], [1.817, 3.222, 10.663], [0.0, 0.0, 10.663], [3.635, 21.478, 8.926], [1.817, 18.257, 8.926], [3.635, 15.035, 8.926], [1.817, 11.813, 8.926], [3.635, 8.591, 8.926], [1.817, 5.37, 8.926], [3.635, 2.148, 8.926], [1.817, 24.7, 8.926], [1.817, 20.404, 7.169], [0.0, 17.183, 7.169], [1.817, 13.961, 7.169], [0.0, 10.739, 7.169], [1.817, 7.517, 7.169], [0.0, 4.296, 7.169], [1.817, 1.074, 7.169], [0.0, 23.626, 7.169]]}}], "run_times": ["starting structure from the learned potential PET-MAD (88 atoms): 47 s on 16 vCPUs (AMD EPYC).", "r²SCAN+rVV10 relaxation in our DFT code (88 atoms): 1,274 s on 16 vCPUs (AMD EPYC).", "r²SCAN+rVV10 single point in our DFT code (88 atoms): 278 s on 60 vCPUs (AMD EPYC).", "r²SCAN+rVV10 single points on the whole and its two parts in our DFT code (88 atoms): 473 s on 16 vCPUs (Intel Xeon)."]}